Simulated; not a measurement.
{"formula": "Ni15ZnSn4", "space_group": "P4/mmm", "property": "Mössbauer parameters", "of": {"nucleus": "119Sn"}, "method": {"name": "r²SCAN", "program": "dft", "known_error": "In our tests its isomer shifts missed 27 measured ones by 0.12 mm/s on average, and its splittings were typically a quarter off, and too large for tin(II)."}, "notes": ["The parameters are for atoms at rest. Velocities are for the γ ray of 23.87 keV. The splitting has the sign of eQVzz, for the excited level's tabulated quadrupole moment Q of −132 mb (Stone, IAEA, INDC(NDS)-0833, 2021). A site's number counts its element's sites in the structure's order.", "The hyperfine field rests on the calculated magnetic order, leaves out its orbital and dipolar parts, and isn't given as a value. At Sb in Pd₂MnSb it was 15% too large (Phys. Rev. C 13, OSTI 7362589).", "The isomer shift is against CaSnO₃ or SnO₂, from the density at the nucleus by a straight line that is fitted to the measured shifts of 27 sites. How well it ranks similar crystals hasn't been tested.", "Spin–orbit coupling is left out, which can move the gradients at and beside Sn. In our tests it moved some heavy elements' by next to nothing, and Bi's in Bi₂Se₃ by over half.", "The gradients are those of the magnetic state, whose order, uneven filling of the orbitals or slight distortion can give a site a gradient or an asymmetry that the structure's symmetry forbids.", "The remaining notes are on the crystal's structure and ground state.", "r²SCAN can give a metal moments that are too large, or that the real one lacks, and can choose the wrong order."], "caution": "The crystal's structure or ground state is in some doubt; see the notes after the results.", "structure": {"cell": {"a": 3.674, "c": 18.152}, "sites": [["Ni", "1a", 0, 0, 0], ["Ni", "2e", 0, 0.5, 0.5], ["Ni", "2g", 0, 0, 0.1953], ["Ni", "2g", 0, 0, 0.3982], ["Ni", "4i", 0, 0.5, 0.0914], ["Ni", "4i", 0, 0.5, 0.2958], ["Zn", "1c", 0.5, 0.5, 0], ["Sn", "2h", 0.5, 0.5, 0.1928], ["Sn", "2h", 0.5, 0.5, 0.3978]], "relaxed_in": "r²SCAN", "starting_structure": "a calculated one from the Alexandria database"}, "values": {"sites": {"Sn1": {"isomer_shift_mm_per_s": 1.39, "quadrupole_splitting_mm_per_s": -0.06, "Vzz_1e21_V_per_m2": 0.68, "asymmetry": 0, "Vzz_axis": "along c", "contact_hyperfine_field_T": null}, "Sn2": {"isomer_shift_mm_per_s": 1.4, "quadrupole_splitting_mm_per_s": 0.0, "Vzz_1e21_V_per_m2": 0.026, "asymmetry": 0, "Vzz_axis": "along c", "contact_hyperfine_field_T": null}}, "mean_isomer_shift_mm_per_s": 1.4}, "ground_state": {"method": "r²SCAN", "program": "dft", "energy_above_hull_meV_per_atom": 14, "magnetic_order": "ferromagnetic", "kind_of_order_is_decided_in_this_method": false}, "notes_on_the_results": {"notes": ["At Sn1 the calculation gives a contact hyperfine field of +2.7 T, counted as positive along the crystal's net spin moment.", "At Sn2 the calculation gives a contact hyperfine field of −0.4 T, counted as positive along the crystal's net spin moment.", "By Löwdin's projections, Sn1's valence shell holds 1.47 s and 3.08 p electrons, of which the p orbital along the axis of Vzz holds 1.03 electrons, and the two across it 1.02 each on average; Sn2's valence shell holds 1.47 s and 3.03 p electrons, of which the p orbital along the axis of Vzz holds 1.01 electrons, and the two across it 1.01 each on average. These counts move charge from anions to cations, so they compare only between sites with like neighbours, and to about 0.03 electron. In our tests an imbalance of under 0.2 electron followed the gradient poorly. In a few test crystals an s electron was worth about +3.6 mm/s of shift, and a p electron −0.4.", "The remaining notes are on the crystal's structure and ground state.", "The magnetic order is undecided, since the lowest states are too close to rank with confidence."]}, "run_times": {"this_property": ["r²SCAN single point with electric field gradients, 2 runs (20 atoms, spin-polarised): 2.2 min (864 k-points) and 2.5 min (392 k-points) on 16 vCPUs (Intel Xeon).", "r²SCAN single point (20 atoms, 900 k-points, spin-polarised): 5.5 min on 16 vCPUs (Intel Xeon).", "Together these used 2.7 vCPU-hours."]}}